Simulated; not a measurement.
{"formula": "SrMgV(PO4)2", "space_group": "P-1", "property": "lattice thermal conductivity", "of": {"temperature_K": 600}, "method": {"name": "the phonons' Boltzmann equation with three-phonon, four-phonon and isotope scattering but none by spins, and wave-like tunnelling between branches, on forces from r²SCAN+U", "program": "The DFT code, phono3py 4.13 and FourPhonon 1.3, with our own scripts for the force constants", "known_error": "In our test of r²SCAN near 300 K on 7 crystals with such strongly damped phonons, it was typically a factor of 1.4 from the measured value, and mostly too low. None of those was a metal or a magnet, or held hydrogen."}, "notes": ["The crystal is taken as perfectly ordered, and any mixing of its elements on one kind of site, as in a solid solution, would usually lower the conductivity, and greatly if their masses differ widely.", "The conductivity is a mean over directions, for the perfect lattice as it is at 0 K, whether or not that survives to this temperature.", "The force constants were fitted to the forces in 70 randomly displaced supercells, with Born charges found by perturbation theory with PBEsol+U, on the crystal as relaxed in that, with a U of 2.4 eV on V.", "The forces are those of the antiferromagnetic state that was calculated, at 0 K. Heat that the spins carry is left out, and so is their scattering of phonons. That scattering would lower the lattice's part, above all where the spins are disordered. In our test at 300 K, MnF₂, MnO and MnTe, and NiO and Fe₂O₃ with a U, came out at 0.7 to 1.4 times their measured conductivities, but Cr₂O₃ at 3.4 times.", "The strongest bonds set the cubic forces' share, which says little of a loosely held atom.", "The carriers' medians are weighted by the heat that each mode carries, and that of the free path needn't be the product of the other two. These medians follow whichever modes still carry the heat, so more scattering can raise them.", "Branches are counted from the lowest at each wavevector.", "The phonons' mesh has 245 wavevectors, and a listed mode's share of the heat is that of all its equivalent wavevectors together. The modes nearest Γ also stand for the longer waves that the mesh misses, so their shares, and those of the lowest frequencies, depend on the mesh. The four-phonon rates are sampled at random, so the lifetime and share of a mode that is scattered mostly that way can be far off.", "Tunnelling between branches is in the conductivity, and is left out of the shares of the heat and of the medians.", "An element's sites are numbered in the order in which the structure lists them.", "The heat capacity and the diffusivity too are the vibrations' alone.", "Wavevectors q are in the reciprocal axes of the conventional cell.", "The remaining notes are on the crystal's structure and ground state.", "In our tests on oxides, the gap in r²SCAN with a U missed measured ones by 0.5 eV on average, and was about as often too wide as too narrow.", "r²SCAN+U can choose the wrong magnetic order, or give one to a crystal that really has none."], "caution": "Some of these results are doubtful; see the notes after them.", "values": {"conductivity_W_per_m_K": 1.6, "conductivity_by_axis_W_per_m_K": {"a": 1.8, "b": 1.4, "c": 1.5}, "principal_conductivities_W_per_m_K": [1.3, 1.5, 1.9], "isotopically_pure_conductivity_W_per_m_K": 1.6, "conductivity_in_100_nm_grains_W_per_m_K": 1.4, "conductivity_by_axis_within_one_100_nm_grain_W_per_m_K": {"a": 1.7, "b": 1.3, "c": 1.3}, "frequency_below_which_heat_is_carried_in_100_nm_grains_cm-1": {"50%": 65, "90%": 324}, "percent_of_heat_by_the_lowest_three_branches_in_100_nm_grains": 64, "lattice_thermal_diffusivity_mm2_per_s": 0.52, "isochoric_heat_capacity_MJ_per_m3_K": 3.0, "heat_carriers": {"median_free_path_nm": 9.7, "median_speed_km_per_s": 3.2, "median_lifetime_ps": 2.6, "percent_of_heat_capacity_that_carries_half_the_heat": 0.45}, "frequency_below_which_heat_is_carried_cm-1": {"50%": 63, "90%": 279}, "percent_of_heat_by_frequency_cm-1": {"0 to 100": 74, "100 to 200": 13, "200 to 300": 4, "300 to 400": 3, "400 to 500": 1, "500 to 600": 1, "600 to 700": 0, "over 700": 5}, "percent_of_heat_by_branch": {"1": 21, "2": 30, "3": 19, "4": 4, "5": 2, "6": 2, "7 to 78": 23}, "modes_that_carry_the_most_heat": [{"branch": 2, "at": "q = (0, 1/7, −1/5)", "equivalent_wavevectors": 2, "frequency_cm-1": 28, "speed_km_per_s": 3.2, "lifetime_ps": 24, "percent_of_heat": 4.7}, {"branch": 1, "at": "q = (1/7, 0, 0)", "equivalent_wavevectors": 2, "frequency_cm-1": 31, "speed_km_per_s": 3.3, "lifetime_ps": 15, "percent_of_heat": 3.6}, {"branch": 3, "at": "q = (0, 1/7, 0)", "equivalent_wavevectors": 2, "frequency_cm-1": 44, "speed_km_per_s": 6.1, "lifetime_ps": 5.4, "percent_of_heat": 3.6}, {"branch": 3, "at": "q = (1/7, 0, 0)", "equivalent_wavevectors": 2, "frequency_cm-1": 65, "speed_km_per_s": 6.3, "lifetime_ps": 4.0, "percent_of_heat": 3.5}, {"branch": 3, "at": "q = (0, 0, 1/5)", "equivalent_wavevectors": 2, "frequency_cm-1": 50, "speed_km_per_s": 6.0, "lifetime_ps": 4.5, "percent_of_heat": 3.0}, {"branch": 2, "at": "q = (0, 1/7, 0)", "equivalent_wavevectors": 2, "frequency_cm-1": 30, "speed_km_per_s": 3.8, "lifetime_ps": 9.6, "percent_of_heat": 2.5}, {"branch": 2, "at": "q = (0, 0, 1/5)", "equivalent_wavevectors": 2, "frequency_cm-1": 31, "speed_km_per_s": 3.7, "lifetime_ps": 9.2, "percent_of_heat": 2.4}, {"branch": 2, "at": "q = (1/7, 0, −1/5)", "equivalent_wavevectors": 2, "frequency_cm-1": 41, "speed_km_per_s": 4.0, "lifetime_ps": 6.5, "percent_of_heat": 2.2}], "heat_capacity_weighted_anharmonic_linewidth_percent_of_frequency": 5.5, "cubic_forces_at_classical_thermal_displacements_percent_of_harmonic": 19, "four_phonon_percent_of_heat_carrying_phonons_scattering": 21, "tunnelling_percent_of_conductivity": 37}, "structure": {"cell": {"a": 5.507, "b": 6.86, "c": 9.312, "alpha": 111.23, "beta": 101.26, "gamma": 97.72}, "sites": [["Sr", "2i", 0.2585, 0.2999, 0.053], ["Mg", "2i", 0.0037, 0.1062, 0.3403], ["V", "2i", 0.3591, 0.6426, 0.4393], ["P", "2i", 0.1556, 0.4753, 0.6992], ["P", "2i", 0.385, 0.9236, 0.237], ["O", "2i", 0.0023, 0.2491, 0.5732], ["O", "2i", 0.0395, 0.3778, 0.3007], ["O", "2i", 0.1644, 0.9527, 0.1205], ["O", "2i", 0.2532, 0.4892, 0.8664], ["O", "2i", 0.3326, 0.6955, 0.2299], ["O", "2i", 0.3547, 0.0237, 0.7946], ["O", "2i", 0.3691, 0.0845, 0.4011], ["O", "2i", 0.3791, 0.5518, 0.6394]], "relaxed_in": "r²SCAN+U (U = 1 eV on V)", "starting_structure": "a calculated one from the Materials Project"}, "ground_state": {"method": "r²SCAN+U", "program": "dft", "energy_above_hull_meV_per_atom": 18, "magnetic_order": "antiferromagnetic"}, "notes_on_the_results": {"notes": ["The direction of the lowest principal value lies 30° from the normal to a and c.", "The conductivity would be 20% higher without four-phonon scattering, and unchanged in the relaxation-time approximation.", "Our own correction for the longest sound waves, which phono3py's mesh samples poorly, gives 11% of the conductivity.", "The grains' walls are taken to scatter every phonon. The conductivity in grains includes 0.59 W/(m K) of tunnelling, which was calculated again with the walls' scattering added to the modes' widths. The values by axis within one grain include tunnelling.", "Tunnelling isn't calculated again for the mean values without four-phonon scattering and with one isotope of each element, but is held at 0.59 W/(m K).", "By the fitted force constants, the lowest optical mode at Γ is 74 cm⁻¹, with 60% of its kinetic energy on Sr and 27% on O; and the lowest mode of the waves that double the cell, at q = (1/2, 1/2, 0), is 56 cm⁻¹, with 43% of its kinetic energy on O (15% on O1), 19% on Mg, 16% on P (13% on P1) and 13% on Sr. A mode can be low because its atoms are heavy, so these shares needn't show which atom is held most loosely.", "At 600 K its phonons are strongly damped. Heat then also shifts their frequencies, which is left out, and can change the value by a third or more.", "A separate calculation of its harmonic spectrum, by frozen waves, found no imaginary mode at its own wavevectors."]}, "run_times": {"this_property": ["Drawing of randomly displaced supercells: 10 s on 4 vCPUs (Intel Xeon).", "r²SCAN+U single point, 74 runs (spin-polarised): from 19 s (156 atoms, 1 k-point) to 3.5 min (260 atoms, 4 k-points) on 16 vCPUs, summing to 92 min.", "PBEsol+U single point, 2 runs (52 atoms, spin-polarised): 12 s (18 k-points) and 51 s (72 k-points) on 16 vCPUs (Intel Xeon).", "PBEsol+U relaxation (52 atoms, 18 k-points, spin-polarised, 6 steps): 28 s on 16 vCPUs (Intel Xeon).", "PBEsol+U single point with band energies, 2 runs (52 atoms, 72 k-points, spin-polarised): 91 s (bands at 103 k-points) and 1.8 min (bands at 14 k-points) on 16 vCPUs (Intel Xeon).", "PBEsol+U DFPT permittivity and Born charges with their ground state (52 atoms, 36 k-points, further k-points of its own for the field's response, spin-polarised): 5.4 min on 16 vCPUs (Intel Xeon).", "phono3py and FourPhonon, phonon Boltzmann transport with three-phonon scattering and randomly sampled four-phonon processes, after a fit of force constants to given forces (26 atoms, 245 three-phonon q-points): 24 min on 16 vCPUs (AMD EPYC).", "Together these used 34 vCPU-hours."]}}